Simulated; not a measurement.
{"formula": "Nb4InC2N", "space_group": "P-6m2", "property": "Bader charges", "method": {"name": "r²SCAN, with Bader's analysis of the density", "program": "our DFT code", "known_error": "In our tests on over 100 crystals, our DFT code's and VASP's mean charges of an element differed by 0.01 e in the median, and by about 0.3 e at most, in perchlorates, where our DFT code's match a calculation with all the electrons."}, "notes": ["Sites are numbered by element in the order of the structure's list, and are given only where an element's atoms differ by 0.05 e or more.", "A Bader charge is not an oxidation state: in a salt it's usually smaller, and in an alloy it also counts how the atoms share the space.", "Our own script averages the atoms' charges, and gives any maximum of the density on a bond between two like atoms of a non-metal or metalloid to those atoms.", "Electrons between the atoms, as in an electride, count as an atom's unless the density has a maximum there."], "values": {"mean_charges_e": {"Nb": 1.5, "In": -0.52, "C": -1.91, "N": -1.66}, "charges_of_unlike_sites_e": {"Nb1": 1.78, "Nb2": 1.22}, "mean_basin_volumes_Å3": {"Nb": 12.7, "In": 23.2, "C": 11.1, "N": 11.9}}, "structure": {"cell": {"a": 3.161, "c": 12.515}, "sites": [["Nb", "2g", 0, 0, 0.386], ["Nb", "2h", "1/3", "2/3", 0.1969], ["In", "1a", 0, 0, 0], ["C", "2i", "2/3", "1/3", 0.2879], ["N", "1d", "1/3", "2/3", 0.5]], "relaxed_in": "r²SCAN", "starting_structure": "a calculated one from the Open Quantum Materials Database"}, "ground_state": {"method": "r²SCAN", "program": "our DFT code", "energy_above_hull_meV_per_atom": 40, "magnetic_order": "none"}, "run_times": {"this_property": ["Our DFT code, r²SCAN single point with Bader charges (8 atoms, 1,024 k-points): 42 s on 4 vCPUs (Intel Xeon)."]}}